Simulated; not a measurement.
{"series": "CHC* → C2* + H* on CsCl-type RuSi(110)", "what_changes": "the layer that covers the face", "about": "These values are gathered from the members' own records, and the series may have further members that aren't given here. A pair of members is compared in the methods that have both. The methods disagree on it if two put it in opposite orders, each by more than any stated margin, and it's otherwise too close to tell if one is within that margin. Signs are counted likewise. A percentage is null where the mean size is within the margin. Agreement between methods doesn't show that they're right.", "quantities": [{"quantity": "the top above the reactants, in eV", "methods_and_checks": ["Plane-wave PAW DFT. rev-vdW-DF2 made the structures and vibrations, from starts that learned potentials proposed, and r²SCAN+rVV10, optB88-vdW and RPBE are single points on those structures. optB88-vdW is close kin to rev-vdW-DF2, so their agreement shows little. RPBE has no dispersion, so it binds large fragments too weakly, to the slab and to each other. A star marks what is adsorbed. Energies are electronic, with no zero-point energy unless they say so. PET-MAD ran with D3 dispersion. A covered cell keeps its whole layer, and no barrier to getting through that is counted. Against 15 barriers of small molecules on Ru, Rh, Ir and NiAl, derived from measurements (three are those of functionals that match molecular beams, one of them RPBE), the mean absolute error was 0.41 eV (46% of the mean size) in rev-vdW-DF2, 0.50 (55%) in r²SCAN+rVV10, 0.35 (39%) in optB88-vdW and 0.16 (18%) in RPBE. On average rev-vdW-DF2 put the 7 from the gas 0.56 eV (77%) too low, the 5 splittings on the surface 0.29 eV (31%) too low and the 3 recombinations 0.28 eV (22%) too high. In rev-vdW-DF2, 29 differences between them of over 0.2 eV (0.87 on average) were 58% off, and 86% had the right sign. So rev-vdW-DF2 missed our pass mark (0.2 eV and 25%, with differences under 50% off and 85% right in sign). RPBE met it. Trends between faces are barely tested. No measured case had a halogen, a precursor or a large ligand, or was on Mo or a silicide. That check is of clean faces. Among spectators only two values were checked, water's binding among O on Ru and CO's barrier to burning among O on Rh (with 0.44 of a layer, against the measured 0.5), and the mean absolute error was 0.18 eV (20% of the mean size) in rev-vdW-DF2, 0.33 (37%) in r²SCAN+rVV10, 0.18 (21%) in optB88-vdW and 0.27 (30%) in RPBE. These are too few for a pass."], "members": [{"member": "none", "rev-vdW-DF2": 1.57, "r²SCAN+rVV10": 1.71, "optB88-vdW": 1.4, "RPBE": 1.6}, {"member": "Si*, 14 in the cell, or 14.4 a nm²", "note": "Its own record lists doubts.", "rev-vdW-DF2": 2.01, "r²SCAN+rVV10": 2.09, "optB88-vdW": 1.92, "RPBE": 1.95}], "agreement": {"margin": 0.05, "all methods but RPBE": {"on_each_member's_sign": {"agree": 2, "disagree": 0}, "on_each_pair's_order": {"agree": 1, "disagree": 0}}, "all methods": {"on_each_member's_sign": {"agree": 2, "disagree": 0}, "on_each_pair's_order": {"agree": 1, "disagree": 0}}, "r²SCAN+rVV10 against rev-vdW-DF2": {"on_each_member's_sign": {"agree": 2, "disagree": 0}, "on_each_pair's_order": {"agree": 1, "disagree": 0}, "mean_difference": 0.11, "mean_absolute_difference_as_percent_of_the_mean_size": 6.1, "mean_absolute_difference_in_changes_between_members_as_percent_of_their_mean_size": 13.6}, "optB88-vdW against rev-vdW-DF2": {"on_each_member's_sign": {"agree": 2, "disagree": 0}, "on_each_pair's_order": {"agree": 1, "disagree": 0}, "mean_difference": -0.13, "mean_absolute_difference_as_percent_of_the_mean_size": 7.3, "mean_absolute_difference_in_changes_between_members_as_percent_of_their_mean_size": 18.2}, "RPBE against rev-vdW-DF2": {"on_each_member's_sign": {"agree": 2, "disagree": 0}, "on_each_pair's_order": {"agree": 1, "disagree": 0}, "mean_difference": -0.015, "mean_absolute_difference_as_percent_of_the_mean_size": 2.5, "mean_absolute_difference_in_changes_between_members_as_percent_of_their_mean_size": 20.5}}}]}